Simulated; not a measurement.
{"formula": "CoIrGa2", "space_group": "Fm-3m", "property": "optical response and colour of a metal", "method": {"name": "r²SCAN", "program": "dft", "known_error": "In our tests on 21 metals, its reflectance near 633 nm missed the measured one by 4 percentage points in the median, but by 19 to 28 in copper, TiN and AuAl₂, and in an earlier test by 38 in VN."}, "notes": ["The spectrum is that of independent particles, without local fields or spin–orbit coupling. The free electrons' damping isn't calculated, but taken as 0.1 eV. The transitions between bands are smeared by 0.1 eV, and their lifetimes, which would smooth peaks and dips, are left out.", "A reflectance is a flat surface's at normal incidence, and the colour is that of its mirror reflection in daylight. They and ε are means over polarisations. The film is free-standing and has that mean ε, and the sunlight is AM1.5G. The sphere is far smaller than the wavelength, and a value for a range is a mean over photon energy.", "These are the figures of the magnetic order that is given, and can change much with that order. The plasma energy and colour can be far off if the moments are false. Its magnetic order, with its orbitals, has less symmetry than the structure, and so adds to any difference between polarisations. Domains, or warmth, would average that part out.", "The lowest plasmon is taken as the first energy at which ε₁ rises through zero with an ε₂ under 2, or under 5 if that zero is sharp. The strongest peak of energy loss can lie far higher. Over 8 eV ε₁ often grazes zero, so the plasmon can be many eV wide, and another zero could have counted. Its energy hasn't been tested against measurement.", "The remaining notes are on the crystal's structure and ground state.", "r²SCAN puts the magnetic metals Cr, Fe and Co too low in energy beside many of their compounds, so one that has been made can seem unstable, most of all where that element is among its competing phases.", "r²SCAN can give a metal moments that are too large, or that the real one lacks, and can choose the wrong order."], "structure": {"cell": {"a": 5.93}, "sites": [["Co", "4a", 0, 0, 0], ["Ir", "4b", 0.5, 0.5, 0.5], ["Ga", "8c", 0.25, 0.25, 0.25]], "relaxed_in": "r²SCAN", "starting_structure": "a calculated one from the Materials Project"}, "values": {"unscreened_plasma_energy_of_free_electrons_eV": 4.84, "polarisation_of_plasmon_and_onset": "in the direction in which the crystal conducts best", "lowest_plasmon_eV": 19.98, "interband_onset_eV": null, "reflectance_percent": {"450 nm": 47, "550 nm": 54, "633 nm": 59, "650 nm": 58}, "permittivity_at_633_nm": {"ε1": -2.5, "ε2": 24}, "interband_ε2": {"0.5 eV": 28, "0.75 eV": 18, "1 eV": 18, "1.25 eV": 20, "1.5 eV": 25, "2 eV": 23, "3 eV": 11, "5 eV": 6.9}, "plasmonic_quality_−ε1/ε2_at_633_nm": 0.1, "colour_CIELAB": {"L*": 79, "a*": 2, "b*": 7, "C*": 8}, "sunlight_absorbed_by_an_opaque_piece_percent": 44, "daylight_through_a_10_nm_film_percent": 25, "width_of_hyperbolic_range_eV": null, "absorption_of_a_small_sphere_in_water_um2_per_um3": {"400 to 700 nm": 17, "700 to 1350 nm": 5.5}, "mean_interband_ε2_from_800_to_2500_nm": 20}, "ground_state": {"method": "r²SCAN", "program": "dft", "energy_above_hull_meV_per_atom": 33, "magnetic_order": "antiferromagnetic"}, "notes_on_the_results": {"notes": ["The free electrons' plasma energy is 4.84 eV (5.1 along a, 5.1 along b and 4.3 along c). The plasmon is given for light polarised in the direction in which the crystal conducts best. That polarisation's ε₁ first rises through zero at 1.13 eV, but with an ε₂ of 19 that is too damped to count as a plasmon. The lowest zero that is sharp, or has little loss, is the plasmon at 19.98 eV.", "Up to 8 eV, the mean ε₂ of the transitions between bands has local peaks of 27 at 1.7 eV and 17 at 7.5 eV. For light polarised in the direction in which the crystal conducts best, the ε₂ of the transitions between bands is already over 1 at 0.3 eV, the lowest energy that is looked at, so no onset is given. A clear window, in which it stays under 1 just above the plasmon, is looked for only where the plasmon lies under 5 eV.", "At 633 nm, depending on the polarisation, the reflectance runs from 56 to 63%, a contrast of 6 points by the unrounded values.", "Between 0.5 and 5 eV, a small sphere of it in water absorbs with its most prominent peak at 4.76 eV, where its cross-section for each volume is 39 μm² per μm³ and ε is 2.9 + 7.3i. The sphere's plasmon needs ε₁ near −3.5 and a small ε₂.", "From 2.54 eV to 2.97 eV, ε₁ is negative for one polarisation and positive for another, and that is the widest of several such stretches. But to count as hyperbolic it has to be larger in size than ε₂ in both, and no such range is 0.05 eV wide. Within that stretch it comes nearest at 2.68 eV, where ε is −3.4 + 13i along c and 1.0 + 13i along b.", "The order of its spins splits polarisations that the structure makes alike, so its contrast between polarisations and any hyperbolic range may owe something to that order, and aren't given as values."]}, "run_times": {"this_property": ["r²SCAN single point with independent-particle optics (8 atoms, 2,048 k-points, 116 bands, k·p interpolation between the k-points, spin-polarised): 78 s on 16 vCPUs (AMD EPYC)."]}}